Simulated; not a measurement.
{"formula": "C14H18BrNOS", "space_group": "P2_1", "property": "relaxed structure and formation energy", "method": {"name": "r²SCAN+rVV10", "program": "dft", "known_error": "On molecular and organic crystals with hydrogen in our tests, none with a Hubbard U, it put 14 formation energies 0.1 eV per atom below their measured enthalpies, and made volumes 5% too small, on average. Its competing phases and elements may have used any of our builds. Put on one zero, their energies agreed within 0.13 meV per atom in nine of ten, but about one magnetic run in fifty ended in another state."}, "notes": ["The hull is built from a list of measured and predicted phases of these elements, in the same method. Most of those were relaxed by a learned potential and then loosely by DFT, which in a few left the potential's cell as it was.", "The formation energy leaves out zero-point energy, which matters with so much hydrogen, and in our tests those of compounds rich in N–H bonds lay 0.06 to 0.19 eV per atom below their measured enthalpies.", "The cohesive energy is relative to free atoms, and not to free molecules.", "An organic compound can lie far above the hull and still keep, since its bonds change only over high barriers.", "The groups are judged by their atoms' distances, and leave out bonds to metals.", "A label such as C1 counts that element's sites, in the structure's order.", "The formation energy is relative to graphite, H₂ molecules, O₂ molecules, N₂ molecules, orthorhombic S₈ and solid Br₂.", "Our list of phases has no other structure of this formula, so none was compared.", "In a crystal of molecules, the gap in r²SCAN+rVV10 was typically 35 to 45% narrower than by G₀W₀ in our tests."], "caution": "Some of these results are doubtful; see the notes after them.", "structure": {"cell": {"a": 11.1, "b": 4.901, "c": 13.128, "beta": 92.37}, "sites": [["C", "2a", 0.0467, 0, 0.2354], ["C", "2a", 0.0342, 0.636, 0.1131], ["C", "2a", 0.0779, 0.5228, 0.7678], ["C", "2a", 0.0911, 0.154, 0.8903], ["C", "2a", 0.1046, 0.8077, 0.1761], ["C", "2a", 0.1184, 0.1262, 0.5321], ["C", "2a", 0.1457, 0.3482, 0.8305], ["C", "2a", 0.2018, 0.9202, 0.4842], ["C", "2a", 0.2403, 0.7955, 0.1821], ["C", "2a", 0.2997, 0.7678, 0.0827], ["C", "2a", 0.3076, 0.8304, 0.5541], ["C", "2a", 0.3836, 0.9407, 0.0528], ["C", "2a", 0.391, 0.0671, 0.5803], ["C", "2a", 0.4261, 0.661, 0.3191], ["H", "2a", 0.042, 0.174, 0.4801], ["H", "2a", 0.0998, 0.1366, 0.2842], ["H", "2a", 0.0761, 0.4836, 0.0662], ["H", "2a", 0.0818, 0.0486, 0.6027], ["H", "2a", 0.1215, 0.6759, 0.7228], ["H", "2a", 0.1453, 0.0187, 0.9387], ["H", "2a", 0.1643, 0.318, 0.5506], ["H", "2a", 0.1501, 0.7406, 0.4593], ["H", "2a", 0.2381, 0.0073, 0.415], ["H", "2a", 0.2755, -0.0249, 0.2223], ["H", "2a", 0.2741, 0.5934, 0.0353], ["H", "2a", 0.2757, 0.7414, 0.6247], ["H", "2a", 0.3583, 0.6697, 0.5167], ["H", "2a", 0.3448, 0.2239, 0.6229], ["H", "2a", 0.4107, 0.1148, 0.0996], ["H", "2a", 0.4266, 0.915, -0.0192], ["H", "2a", 0.4205, 0.162, 0.5098], ["H", "2a", 0.4888, 0.2754, 0.3466], ["O", "2a", 0.4412, 0.9089, 0.3229], ["N", "2a", 0.5039, 0.4778, 0.3586], ["S", "2a", 0.2903, 0.509, 0.2648], ["Br", "2a", 0.3167, 0.3787, 0.8326]], "relaxed_in": "r²SCAN+rVV10", "before_relaxation": {"source": "a measured one from the Crystallography Open Database", "space_group": "P2_1", "cell": {"a": 11.119, "b": 5.023, "c": 14.212, "beta": 93.01}, "sites": [["C", "2a", 0.0378, 0, 0.2256], ["C", "2a", 0.0396, 0.705, 0.1086], ["C", "2a", 0.0851, 0.524, 0.7817], ["C", "2a", 0.0877, 0.215, 0.8945], ["C", "2a", 0.1011, 0.8519, 0.1747], ["C", "2a", 0.115, 0.132, 0.562], ["C", "2a", 0.1444, 0.369, 0.8377], ["C", "2a", 0.1974, 0.935, 0.5248], ["C", "2a", 0.2361, 0.8448, 0.1861], ["C", "2a", 0.2982, 0.815, 0.0961], ["C", "2a", 0.3123, 0.863, 0.5907], ["C", "2a", 0.3817, 0.964, 0.0651], ["C", "2a", 0.403, 0.067, 0.5912], ["C", "2a", 0.4188, 0.6846, 0.3175], ["H", "2a", 0.0338, 0.0868, 0.5416], ["H", "2a", 0.0787, 0.1013, 0.2719], ["H", "2a", 0.0798, 0.5997, 0.0665], ["H", "2a", 0.1233, 0.1329, 0.6291], ["H", "2a", 0.1242, 0.6513, 0.7467], ["H", "2a", 0.1317, 0.1106, 0.9379], ["H", "2a", 0.1343, 0.3049, 0.5379], ["H", "2a", 0.1525, 0.7724, 0.5116], ["H", "2a", 0.2247, 0.0002, 0.4653], ["H", "2a", 0.264, 0.0096, 0.2171], ["H", "2a", 0.2738, 0.672, 0.0581], ["H", "2a", 0.2878, 0.836, 0.6545], ["H", "2a", 0.3464, 0.6973, 0.5693], ["H", "2a", 0.3698, 0.23, 0.6155], ["H", "2a", 0.4097, 0.1095, 0.1002], ["H", "2a", 0.414, 0.9257, 0.0076], ["H", "2a", 0.4241, 0.1004, 0.5269], ["H", "2a", 0.4695, 0.3344, 0.3423], ["O", "2a", 0.4377, 0.9184, 0.3214], ["N", "2a", 0.4878, 0.4986, 0.3523], ["S", "2a", 0.28, 0.5567, 0.2643], ["Br", "2a", 0.3183, 0.3888, 0.8502]]}}, "values": {"formation_energy_eV_per_atom": -0.116, "energy_above_hull_meV_per_atom": 180, "cohesive_energy_eV_per_atom": 4.62, "band_gap_eV": 3.77, "gap_is_direct": false, "least_direct_gap_eV": 3.86, "density_g_per_cm3": 1.53, "volume_Å3_per_atom": 9.91, "magnetic_order": "none", "covalent_groups_of_non_metals_per_formula_unit": {"C14H18BrNOS": 1}, "dimensions_of_bonding": 0, "is_polar": true, "nearest_neighbours_Å": {"H–N": 1.02, "C–H": 1.08, "C–O": 1.23, "C–C": 1.33, "C–S": 1.8, "C–Br": 1.9}, "neighbours": {"C1, C2, C3 and C4": "1 H at 1.08 to 1.09 Å and 2 C at 1.39 to 1.40 Å (C–C–C 119 to 121°)", "C5": "3 C (2 at 1.40 and 1 at 1.51 Å)", "C6": "3 H (2 at 1.09 and 1 at 1.10 Å) and 1 C at 1.52 Å", "C7": "2 C at 1.39 Å (121° apart) and 1 Br at 1.90 Å", "C8 and C11": "2 H at 1.09 to 1.10 Å (106° apart) and 2 C at 1.52 to 1.53 Å (C–C–C 111 to 114°)", "C9": "1 H at 1.09 Å, 2 C at 1.49 and 1.51 Å (C–C–C 116°) and 1 S at 1.85 Å", "C10": "1 H at 1.09 Å and 2 C at 1.33 and 1.49 Å (C–C–C 123°)", "C12": "2 H at 1.08 and 1.09 Å (118° apart) and 1 C at 1.33 Å", "C13": "2 H at 1.09 and 1.10 Å (107° apart), 1 N at 1.46 Å and 1 C at 1.52 Å (N–C–C 111°)", "C14": "1 O at 1.23 Å, 1 N at 1.34 Å (O–C–N 124°) and 1 S at 1.80 Å", "H1, H2, H3, H4, H5, H6, H7, H8, H9, H10, H11, H12, H13, H14, H15, H16 and H17": "1 C at 1.08 to 1.10 Å", "H18": "1 N at 1.02 Å, facing 1 O at 1.89 Å (N–H···O 173°)", "O": "1 C at 1.23 Å", "N": "1 H at 1.02 Å and 2 C at 1.34 and 1.46 Å (C–N–C 120°)", "S": "2 C at 1.80 and 1.85 Å (98° apart)", "Br": "1 C at 1.90 Å"}, "lowest_mixture_of_other_formulas": [{"formula": "CH4", "space_group": "I-43m", "share_of_atoms": 0.417, "formation_energy_eV_per_atom": -0.258, "structure_is_from": "the Materials Project"}, {"formula": "C", "share_of_atoms": 0.306}, {"formula": "NH4Br", "space_group": "P-43m", "share_of_atoms": 0.167, "formation_energy_eV_per_atom": -0.6, "structure_is_from": "the Materials Project"}, {"formula": "H2O", "space_group": "R-3", "share_of_atoms": 0.083, "formation_energy_eV_per_atom": -1.067, "structure_is_from": "the Materials Project"}, {"formula": "S", "share_of_atoms": 0.028}], "energy_above_that_mixture_meV_per_atom": 180}, "measured": ["The calculation began from the structure of COD 4025513 (Journal of Organic Chemistry, 2010, doi:10.1021/jo1006152)."], "notes_on_the_results": {"notes": ["DFT reaches this structure both by itself and after a learned potential has taken the relaxation's first steps. No distortion of lower symmetry was looked for, except any that an order of spins or orbitals brings, so the crystal may be unstable against one.", "The crystal's relaxation moved far from the starting structure.", "Its volume ends 10% smaller and its cell's c ends 8% shorter than in the measured structure from which it began. The calculation leaves out thermal and zero-point expansion.", "The strongest bonds, judged by their lengths, form separate C₁₄H₁₈ONSBr groups, and the shortest contact between those is H–O at 1.89 Å. Between atoms other than H it is O–N at 2.91 Å.", "No moments survive from a start with parallel spins.", "The band gap is indirect, from the zone-boundary point k = (0.5, 0.5, −0.5) to the zone-boundary point k = (0.5, 0, −0.5). The least direct gap lies at the zone-boundary point k = (0.5, 0, −0.5). Here k is in the reciprocal axes of the conventional cell."]}, "run_times": {"relaxation_and_ground_state": ["The learned potential PET-MAD, first guess at the structure, which DFT may not use (72 atoms): 77 s on 4 vCPUs (AMD EPYC).", "r²SCAN+rVV10 single point, 2 runs (72 atoms, 12 k-points, spin-polarised): 20 to 23 s each on 16 vCPUs (AMD EPYC).", "r²SCAN+rVV10 relaxation, 4 runs (72 atoms): from 11 s (8 k-points, 2 steps) to 43 s (12 k-points, 14 steps) on 16 vCPUs (AMD EPYC), summing to 1.8 min.", "r²SCAN+rVV10 single point with band energies, 5 runs (72 atoms, 12 k-points): from 15 s (bands at 10 k-points) to 54 s (bands at 60 k-points) on 16 vCPUs, summing to 2.4 min.", "Together these used 84 vCPU-minutes."]}}